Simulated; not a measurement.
{"formula": "KGaH3BP2O10", "space_group": "C2/c", "property": "spin–orbit splittings at the band edges", "method": {"name": "r²SCAN with spin–orbit coupling", "program": "dft", "known_error": "In our tests on 11 semiconductors with no atom heavier than tellurium, r²SCAN's split-off energies were typically 5% under the measured ones (in Carrier and Wei, arXiv:cond-mat/0403409), while its gaps are usually too narrow, and its spin splittings have had only one test against measurement (Sakano et al., arXiv:1205.3005)."}, "notes": ["The bands, and so the gap, were made self-consistent with spin–orbit coupling, with no atom moved.", "The crystal has an inversion, which with time reversal keeps every level twofold, so no band's spins are split.", "The remaining notes are on the crystal's structure and ground state.", "The gap in r²SCAN is typically 20 to 30% too narrow, by our tests."], "structure": {"cell": {"a": 10.845, "b": 8.169, "c": 9.292, "beta": 116.41}, "sites": [["K", "4e", 0, 0.1313, 0.25], ["Ga", "4c", 0.25, 0.25, 0], ["H", "4d", 0.25, 0.25, 0.5], ["H", "8f", -0.0055, 0.3064, 0.9235], ["B", "4e", 0, 0.5432, 0.25], ["P", "8f", 0.2356, 0.0659, 0.6862], ["O", "8f", 0.063, 0.3559, 0.8966], ["O", "8f", 0.1044, 0.4357, 0.2424], ["O", "8f", 0.1778, 0.0987, 0.1053], ["O", "8f", 0.1812, 0.2085, 0.5651], ["O", "8f", 0.1938, 0.0948, 0.82]], "relaxed_in": "r²SCAN", "starting_structure": "a measured one from the Crystallography Open Database"}, "values": {"r²SCAN_gap_without_the_coupling_eV": 5.89, "r²SCAN_gap_with_the_coupling_eV": 5.89, "valence_top_at": "Γ", "conduction_bottom_at": "Γ", "valence_spin_splitting_meV": 0, "valence_spin_splitting_coefficient_α_eV_Å": 0, "conduction_spin_splitting_meV": 0, "conduction_spin_splitting_coefficient_α_eV_Å": 0}, "ground_state": {"method": "r²SCAN", "program": "dft", "energy_above_hull_meV_per_atom": 0, "magnetic_order": "none"}, "notes_on_the_results": {"notes": ["Without the coupling, neither edge is a threefold level that lies clear of the other bands, so no split-off energy is given."]}, "run_times": {"this_property": ["r²SCAN+SOC single point with band energies (36 atoms, 32 k-points, with a search for the band edges over many further k-points): 55 s on 16 vCPUs (AMD EPYC)."]}}